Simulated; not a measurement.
{"formula": "Gd5C6Cl3", "space_group": "C2/m", "property": "plasma frequency and Fermi velocity", "method": {"name": "r²SCAN", "program": "The DFT code and BoltzTraP2 26.3.1", "known_error": "In our tests on 28 metals, its plasma frequencies missed the measured ones by 13% in the median and were mostly too high, most of all in the magnets Fe and FeSn, at 1.7 and 2.6 times the measured."}, "notes": ["BoltzTraP2 interpolated the bands from 6864 irreducible k-points. The sums over the Fermi surface are at 300 K, without spin–orbit coupling. The plasma frequency is Drude's, unscreened. All electrons are taken to have one mean free path λ, which isn't calculated. Correlations that make electrons heavier are left out.", "These are the figures of the magnetic order that is given, and can change much with that order.", "The remaining notes are on the crystal's structure and ground state.", "r²SCAN can choose the wrong magnetic order in a metal."], "caution": "The crystal's structure or ground state is in some doubt; see the notes after the results.", "structure": {"cell": {"a": 21.648, "b": 3.737, "c": 15.361, "beta": 123.13}, "sites": [["Gd", "4i", 0.0053, 0, 0.1119], ["Gd", "4i", 0.0065, 0, 0.3973], ["Gd", "4i", 0.3273, 0, 0.1194], ["Gd", "4i", 0.3333, 0, 0.8914], ["Gd", "4i", 0.3368, 0, 0.3607], ["C", "4i", 0.1247, 0, 0.7274], ["C", "4i", 0.1249, 0, 0.9619], ["C", "4i", 0.1975, 0, 0.0182], ["C", "4i", 0.1969, 0, 0.7771], ["C", "4i", 0.4626, 0, 0.4713], ["C", "4i", 0.4629, 0, 0.9703], ["Cl", "4i", 0.1677, 0, 0.5096], ["Cl", "4i", 0.1715, 0, 0.2517], ["Cl", "4i", 0.4753, 0, 0.7311]], "relaxed_in": "r²SCAN", "starting_structure": "a calculated one from the Materials Project"}, "values": {"plasma_frequency_eV": 2.27, "rms_fermi_velocity_1e5_m_per_s": 3.92, "resistivity_times_mean_free_path_1e-16_ohm_m2": 40.5, "lowest_plasma_frequency_eV": 1.54, "highest_plasma_frequency_eV": 2.58, "resistivity_times_mean_free_path_along_best_axis_1e-16_ohm_m2": 31.8, "resistivity_times_mean_free_path_along_worst_axis_1e-16_ohm_m2": 85.7, "spin_polarisation_of_current_percent": -4}, "ground_state": {"method": "r²SCAN", "program": "dft", "energy_above_hull_meV_per_atom": 0, "magnetic_order": "ferrimagnetic", "kind_of_order_is_decided_in_this_method": false}, "notes_on_the_results": {"notes": ["The plasma frequency is 2.58 eV at 2° from the normal to the bc plane, 2.55 along b and 1.54 at 2° from c, with a root mean square of 2.27.", "The resistivity times λ is 31.8 × 10⁻¹⁶ Ω m² along b, 32.3 at 3° from the normal to the bc plane and 85.7 at 3° from c, with a harmonic mean of 40.5.", "The mean plasma frequency is 1.57 eV for the majority spin and 1.64 eV for the minority spin, which add in squares. In these sums the two spins have 0.12 and 0.12 states per eV and atom, with root-mean-square velocities of 3.87 and 3.97 × 10⁵ m/s. With one relaxation time, the current's spin polarisation is 4%, in favour of the minority spin.", "The remaining notes are on the crystal's structure and ground state.", "The magnetic order is undecided, since the lowest states are too close to rank with confidence. Its opposed Gd moments are equal, as in an antiferromagnet, and it counts as ferrimagnetic only because no symmetry relates their sites."]}, "run_times": {"this_property": ["r²SCAN single point with band energies, 51 runs (28 atoms, 320 k-points, spin-polarised): from 3.6 min (bands at 56 k-points) to 11 min (bands at 274 k-points) on 16 vCPUs (AMD EPYC), summing to 5.6 h.", "BoltzTraP2, band interpolation and Boltzmann transport, 5 runs (28 atoms, 16 bands): from 3 s (111 irreducible k-points) to 25 s (2,321 irreducible k-points) on 4 vCPUs (AMD EPYC), summing to 42 s.", "BoltzTraP2, band interpolation and Boltzmann transport (28 atoms, 16 bands, 6,864 irreducible k-points): 1.9 min on 32 vCPUs (Intel Xeon).", "Together these used 91 vCPU-hours."]}}